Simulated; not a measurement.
{"material": "amorphous Sc₀.₇Tm₀.₃O₁.₅ on 4H-SiC", "family": "amorphous insulators on GaN and silicon carbide", "design": {"channel": "4H-SiC", "host": "Sc", "guest": "Tm", "share": 0.3, "nitrogen": 0}, "what": "one cell of amorphous Sc₀.₇Tm₀.₃O₁.₅", "formula": "Sc28Tm12O60", "method": "Quenched from the melt with the learned potential PET-MAD, which also gave the vibrations, and relaxed with its cell in r²SCAN (our DFT code). The gap with vibrations is from one snapshot, so its difference from the gap at rest is noisy. A gap is at Γ. It passes over one filled level for every 20 anions, and up to as many empty ones that are spread over fewer than ten atoms. Our DFT code is version 0.2.0, and VASP is version 6.6.1, in our patched build r10. PET-MAD gives forces in two ways, as the gradient of its energy and by a quicker direct prediction, which needn't agree with it. This cell was quenched with the gradient, and the glasses in the method's own check against measurements with the direct forces. The optical permittivity is from r²SCAN in VASP.", "check_against_measurements": {"summary": "Barriers for holes were compared with 18 photoemission values from three groups, mostly of simple oxides on GaN. A change of insulator within one group's values was 0.63 eV off, against 1.03 eV for predicting no change, but among the metal oxides alone it was hardly better than predicting no change. Barriers for electrons failed the same check (1.6 eV off, no better than no change), and oxynitrides, the interface's own dipole and the other properties are unchecked.", "properties": {"barrier for holes": {"bar": "missed, with an error in a change of 0.63 eV, where 0.5 was allowed and predicting no change gives 1.03", "least_change_taken_as_resolved": "0.65 eV"}}, "failed": {"barrier for electrons": "an error in a change of 1.63 eV, against a bar of 0.50 and 1.60 for predicting no change"}}, "known_limit": "Against 12 measured cases on GaN and SiC, ten of this method's conduction edges were within about 0.8 eV, as often high as low. MgO's was about 3 eV too low, and that of an oxide of Al and Ti 1.5 eV too high. So a change in the barrier for electrons between insulators was no better than predicting none. Where our DFT code holds a lanthanide's 4f shell in the core, it uses pslibrary's PAW files with an added f projector. That projector was set by agreement with VASP, so a repeat in VASP isn't wholly independent.", "caveats": ["The learned potential treated Tm as Lu. DFT has Tm with its 4f shell in the core, so the edges leave out any 4f levels.", "By our own rule, a cell is partly crystallised if its cations' strongest Bragg peak is over half a perfect crystal's. Glassy ones have 0.15 to 0.4 of it, and some lie between.", "The hybrid's gaps of these glasses can miss those of real films by about 2 eV either way. Silica's is 9.9 eV against a measured 8.9 (Afanas'ev and Stesmans, 2000), and MgO's barriers on GaN are 2.3 eV for holes and 0.1 for electrons, against a measured 1.2 and 2.8 (Supardan and colleagues, 2019)."], "quench_ps": 15.0, "partly_crystallised": false, "density_g_cm3": 5.632, "optical_permittivity_zz": 4.276, "gap_ev": {"r2scan": 4.391, "hse06": 5.494, "dielectric_dependent_pbe0": 6.09, "dielectric_dependent_pbe0_with_vibrations": 5.691}, "cations": {"Sc": {"anions_around": 5.964, "median_bond_angstrom": 2.118}, "Tm": {"anions_around": 6.333, "median_bond_angstrom": 2.227}}, "largest_force_left_ev_angstrom": 0.062, "structure_from_learned_potential": {"lattice_angstrom": [[10.819, 0.0, 0.0], [0.0, 10.819, 0.0], [0.0, 0.0, 10.819]], "sites_fractional": [["Sc", 0.0937, 0.5026, 0.214], ["Sc", 0.5677, 0.7228, 0.0868], ["Sc", 0.4191, 0.5748, 0.5392], ["Tm", 0.9832, 0.352, 0.5129], ["Sc", 0.1355, 0.7325, 0.0004], ["O", 0.4613, 0.2724, 0.1855], ["O", 0.6767, 0.1754, 0.2281], ["Sc", 0.0168, 0.0296, 0.0147], ["O", 0.9007, 0.4525, 0.8881], ["O", 0.3667, 0.3552, 0.9406], ["O", 0.4007, 0.0877, 0.9148], ["O", 0.9158, 0.1826, 0.8946], ["O", 0.4039, 0.8028, 0.1549], ["Sc", 0.7491, 0.2829, 0.3562], ["O", 0.1311, 0.1839, 0.0628], ["O", 0.9834, 0.634, 0.0631], ["O", 0.7025, 0.6755, 0.4828], ["O", 0.1273, 0.2394, 0.5985], ["Tm", 0.6182, 0.561, 0.8305], ["O", 0.2529, 0.3899, 0.1595], ["Tm", 0.8186, 0.514, 0.0629], ["O", 0.6647, 0.9324, 0.5172], ["Sc", 0.8094, 0.7981, 0.8754], ["O", 0.3614, 0.0019, 0.41], ["Sc", 0.6236, 0.8045, 0.6446], ["O", 0.4653, 0.6309, 0.9456], ["Sc", 0.0346, 0.2212, 0.2434], ["Sc", 0.7605, 0.3055, 0.812], ["O", 0.7124, 0.6913, 0.2203], ["O", 0.4393, 0.8908, 0.7006], ["O", 0.9038, 0.193, 0.3997], ["O", 0.4677, 0.5542, 0.1954], ["O", 0.005, 0.816, 0.5154], ["Tm", 0.7407, 0.0169, 0.1299], ["O", 0.9679, 0.3826, 0.1345], ["Sc", 0.6202, 0.2942, 0.0944], ["Sc", 0.3804, 0.3994, 0.3088], ["Tm", 0.1097, 0.6579, 0.4752], ["O", 0.0033, 0.6302, 0.3139], ["O", 0.1247, 0.077, 0.3505], ["Sc", 0.2557, 0.136, 0.5071], ["O", 0.9937, 0.5371, 0.6142], ["O", 0.8652, 0.2575, 0.6589], ["O", 0.105, 0.3573, 0.8154], ["O", 0.467, 0.7353, 0.4314], ["Sc", 0.34, 0.5168, 0.0375], ["Sc", 0.3977, 0.9355, 0.0324], ["Sc", 0.2326, 0.9511, 0.2665], ["O", 0.1008, 0.8835, 0.1265], ["O", 0.2213, 0.6309, 0.136], ["Sc", 0.0129, 0.1671, 0.7304], ["O", 0.6314, 0.1943, 0.4723], ["O", 0.3459, 0.0583, 0.1638], ["Sc", 0.6699, 0.8317, 0.364], ["O", 0.511, 0.6544, 0.6869], ["O", 0.2086, 0.5923, 0.8849], ["O", 0.2126, 0.9692, 0.6081], ["O", 0.9995, 0.7449, 0.8296], ["O", 0.3636, 0.1682, 0.6668], ["Sc", 0.0365, 0.5448, 0.8016], ["Sc", 0.5094, 0.2933, 0.577], ["Tm", 0.962, 0.9922, 0.4295], ["O", 0.1094, 0.031, 0.8282], ["O", 0.7171, 0.667, 0.9736], ["O", 0.9351, 0.0242, 0.6271], ["O", 0.8366, 0.9077, 0.3058], ["Sc", 0.7944, 0.5603, 0.5946], ["Tm", 0.9282, 0.7703, 0.1972], ["Sc", 0.3443, 0.8547, 0.5216], ["Tm", 0.3535, 0.7109, 0.794], ["O", 0.5926, 0.9451, 0.2458], ["O", 0.6913, 0.4389, 0.6941], ["O", 0.0856, 0.3689, 0.3499], ["O", 0.382, 0.2517, 0.4284], ["O", 0.5274, 0.4515, 0.4365], ["O", 0.9216, 0.1063, 0.1519], ["O", 0.2831, 0.5426, 0.3977], ["O", 0.6235, 0.188, 0.733], ["O", 0.7125, 0.4173, 0.2117], ["Sc", 0.016, 0.3116, 0.9704], ["Sc", 0.5865, 0.0484, 0.8604], ["Sc", 0.6617, 0.5476, 0.3412], ["Tm", 0.5002, 0.1096, 0.3127], ["O", 0.2614, 0.6971, 0.6154], ["O", 0.712, 0.9346, 0.7667], ["O", 0.6694, 0.1473, 0.9854], ["O", 0.2242, 0.7983, 0.372], ["O", 0.8019, 0.4435, 0.4443], ["O", 0.275, 0.8536, 0.9067], ["Sc", 0.3484, 0.683, 0.2802], ["Sc", 0.3166, 0.2265, 0.0692], ["O", 0.6726, 0.4085, 0.9549], ["Sc", 0.3037, 0.0111, 0.7712], ["Tm", 0.7407, 0.0886, 0.6112], ["Tm", 0.0538, 0.8794, 0.6911], ["Tm", 0.289, 0.3238, 0.7646], ["O", 0.5765, 0.8957, 0.9897], ["O", 0.7505, 0.6884, 0.7313], ["O", 0.8702, 0.8975, 0.0218], ["O", 0.4012, 0.4292, 0.6563]]}, "structure_after_r2scan": {"lattice_angstrom": [[10.802, -0.312, -0.389], [-0.312, 10.843, 0.166], [-0.389, 0.166, 10.713]], "sites_fractional": [["Sc", 0.0894, 0.5055, 0.2195], ["Sc", 0.5746, 0.7115, 0.0631], ["Sc", 0.4215, 0.5879, 0.5442], ["Tm", 0.9857, 0.3536, 0.5115], ["Sc", 0.1384, 0.7405, 0.004], ["O", 0.4475, 0.2758, 0.1983], ["O", 0.6599, 0.1745, 0.1997], ["Sc", 0.0067, 0.0293, 0.0197], ["O", 0.9031, 0.4409, 0.8864], ["O", 0.3796, 0.3537, 0.9559], ["O", 0.4055, 0.0999, 0.9517], ["O", 0.9212, 0.1784, 0.9004], ["O", 0.4219, 0.7735, 0.1355], ["Sc", 0.7494, 0.2866, 0.3221], ["O", 0.1225, 0.1786, 0.0837], ["O", 0.9751, 0.633, 0.0603], ["O", 0.7046, 0.6692, 0.4701], ["O", 0.136, 0.254, 0.6132], ["Tm", 0.6051, 0.5424, 0.8059], ["O", 0.2349, 0.3908, 0.1514], ["Tm", 0.8141, 0.4979, 0.0505], ["O", 0.7096, 0.9344, 0.4939], ["Sc", 0.8222, 0.7785, 0.8711], ["O", 0.3595, 0.0158, 0.4311], ["Sc", 0.6631, 0.7873, 0.6179], ["O", 0.4672, 0.6099, 0.9352], ["Sc", 0.0334, 0.2176, 0.2512], ["Sc", 0.7586, 0.2812, 0.8191], ["O", 0.7019, 0.6895, 0.2124], ["O", 0.4423, 0.9182, 0.7314], ["O", 0.8913, 0.1924, 0.4043], ["O", 0.4595, 0.5466, 0.2109], ["O", 0.0089, 0.8235, 0.5112], ["Tm", 0.7306, 0.0167, 0.1159], ["O", 0.9557, 0.3737, 0.1421], ["Sc", 0.5832, 0.2804, 0.0586], ["Sc", 0.366, 0.4015, 0.3172], ["Tm", 0.1127, 0.6687, 0.4795], ["O", 0.0033, 0.6271, 0.3145], ["O", 0.1125, 0.0784, 0.3702], ["Sc", 0.2552, 0.1412, 0.5269], ["O", 0.9967, 0.5358, 0.6127], ["O", 0.8728, 0.2657, 0.6626], ["O", 0.1152, 0.3603, 0.8329], ["O", 0.4769, 0.7574, 0.4397], ["Sc", 0.3325, 0.5182, 0.0427], ["Sc", 0.4252, 0.9431, 0.0685], ["Sc", 0.2113, 0.961, 0.2833], ["O", 0.0925, 0.8818, 0.1354], ["O", 0.2173, 0.6327, 0.1429], ["Sc", 0.0194, 0.1753, 0.7406], ["O", 0.632, 0.2158, 0.4522], ["O", 0.3336, 0.0501, 0.1808], ["Sc", 0.6549, 0.8292, 0.3446], ["O", 0.5192, 0.6868, 0.6873], ["O", 0.2098, 0.6009, 0.8926], ["O", 0.2206, 0.9678, 0.6265], ["O", 0.0083, 0.7444, 0.8319], ["O", 0.3634, 0.1793, 0.6923], ["Sc", 0.0375, 0.5435, 0.8041], ["Sc", 0.5292, 0.3104, 0.5806], ["Tm", 0.934, 0.9873, 0.4246], ["O", 0.1116, 0.0366, 0.8407], ["O", 0.715, 0.6512, 0.9579], ["O", 0.9412, 0.0344, 0.6255], ["O", 0.8198, 0.8991, 0.2815], ["Sc", 0.7941, 0.5425, 0.5809], ["Tm", 0.9183, 0.7647, 0.1904], ["Sc", 0.3545, 0.8675, 0.5398], ["Tm", 0.3634, 0.7286, 0.8068], ["O", 0.5683, 0.9549, 0.2326], ["O", 0.6798, 0.4193, 0.6747], ["O", 0.0944, 0.3661, 0.3565], ["O", 0.3783, 0.2593, 0.4444], ["O", 0.5201, 0.4646, 0.446], ["O", 0.9152, 0.0978, 0.1601], ["O", 0.2814, 0.5515, 0.4011], ["O", 0.6309, 0.1677, 0.7087], ["O", 0.6875, 0.4177, 0.1878], ["Sc", 0.022, 0.3145, 0.9819], ["Sc", 0.5947, 0.0143, 0.8295], ["Sc", 0.6441, 0.539, 0.321], ["Tm", 0.4935, 0.1181, 0.3191], ["O", 0.2737, 0.6992, 0.6209], ["O", 0.7243, 0.9089, 0.7596], ["O", 0.6718, 0.1456, 0.9551], ["O", 0.2348, 0.8022, 0.3765], ["O", 0.8006, 0.4395, 0.4259], ["O", 0.2814, 0.859, 0.923], ["Sc", 0.3503, 0.6921, 0.282], ["Sc", 0.3076, 0.2189, 0.0761], ["O", 0.6678, 0.3924, 0.9339], ["Sc", 0.305, 0.0222, 0.8023], ["Tm", 0.7537, 0.1107, 0.5825], ["Tm", 0.0536, 0.8906, 0.6943], ["Tm", 0.2967, 0.337, 0.7668], ["O", 0.5851, 0.892, 0.9872], ["O", 0.768, 0.6643, 0.7187], ["O", 0.8632, 0.8934, 0.0153], ["O", 0.4301, 0.4481, 0.6788]]}, "run_times": ["r²SCAN and HSE06 on the channel's crystal in our DFT code (8 atoms): 8 s on 16 vCPUs (Intel Xeon).", "melt and quench of the insulator on the channel with PET-MAD, 10 runs (280 atoms): 1,234 to 3,355 s each on 16 vCPUs (AMD EPYC).", "r²SCAN relaxation of the stack in our DFT code, 10 runs (376 atoms): 330 to 681 s each on 16 vCPUs (Intel Xeon).", "melt, quench and vibrations of the glass with PET-MAD, on its energy's gradient, 6 runs (100 atoms): 2,823 to 3,240 s each on 4 vCPUs (AMD EPYC).", "r²SCAN relaxation of the glass in our DFT code, 6 runs (100 atoms): 106 to 301 s each on 16 vCPUs (AMD EPYC, Intel Xeon).", "levels of the glass in our DFT code, once with HSE06 and twice with dielectric-dependent PBE0, 6 runs (100 atoms): 223 to 428 s each on 16 vCPUs (AMD EPYC, Intel Xeon)."]}